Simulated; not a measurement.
{"series": "The residual resistivity of NiAl (CsCl type) with Ru on sites of Ni", "what_changes": "their number", "about": "These values are gathered from the members' own records, and the series may have further members that aren't given here. A pair of members is compared in the methods that have both. The methods disagree on it if two put it in opposite orders, each by more than any stated margin, and it's otherwise too close to tell if one is within that margin. Signs are counted likewise. A percentage is null where the mean size is within the margin. Agreement between methods doesn't show that they're right.", "quantities": [{"quantity": "the residual resistivity, in µΩ·cm", "methods_and_checks": ["The Kubo–Greenwood formula on plane-wave DFT in VASP, with our own extrapolation from an added scattering rate η to none, in three random supercells of about 200 sites, with their atoms at rest after relaxations by a learned potential and then PBEsol. The cells' scatter leaves a value unsure by several per cent or more, in all the methods alike, so close members' order is unsure. We didn't calculate whether a crystal would hold so much disorder. We compared about 680 of our results with about 3 defects for each 100 sites, in PBEsol, with the dilute limit by another method and program, which they needn't match exactly. In hosts with ample carriers, about 530 defects with no spin gave a median of 0.99 times that limit, with four fifths between 0.78 and 1.22 times, and all between 0.3 and 2.5. Another 70 weak scatterers, whose limit is under 5 µΩ·cm, gave 0.8 to 2.3 times, and 34 that were run with spin 0.2 to 1.9. In semimetals and other hosts with few carriers, 46 gave 0.1 to 3.3 times. That leaves out the cases that we call unresolved and ten whose guests lay in another place, and no larger amount was compared. The functionals share these errors, so their spread is no bound on them. This method narrowly passed its lab check on crystals. r²SCAN (or PBEsol, for three with moments) was off by a factor of 1.32 on average, where our limit for passing is 1.35, against the measured residual resistivities of 21 crystals with 2 to 26% of vacancies or solutes. It gave 0.6 to 1.3 times the measured value, but 3.5 times for one nitride whose perfect crystal is unstable. It put in the right order all ten pairs that differ only in amount, and whose measured values differ by over 20%. None had interstitials or exchanged atoms, and none was of NiAl, TiN, Ru, Mo, Rh or Ir."], "members": [{"member": "2.8 for each 100 of all its sites, which is 6% of its Ni sites", "r²SCAN": 15.6, "PBEsol": 15.0, "LDA": 14.8}, {"member": "6.1 for each 100 of all its sites, which is 12% of its Ni sites", "r²SCAN": 29.0, "PBEsol": 28.7, "LDA": 28.8}, {"member": "11.8 for each 100 of all its sites, which is 24% of its Ni sites", "r²SCAN": 48.6, "PBEsol": 47.2, "LDA": 47.0}], "agreement": {"margin": 2.0, "all methods": {"on_each_member's_sign": {"agree": 3, "disagree": 0}, "on_each_pair's_order": {"agree": 3, "disagree": 0}}, "PBEsol against r²SCAN": {"on_each_member's_sign": {"agree": 3, "disagree": 0}, "on_each_pair's_order": {"agree": 3, "disagree": 0}, "mean_difference": -0.767, "mean_absolute_difference_as_percent_of_the_mean_size": 2.5, "mean_absolute_difference_in_changes_between_members_as_percent_of_their_mean_size": 3.3}, "LDA against r²SCAN": {"on_each_member's_sign": {"agree": 3, "disagree": 0}, "on_each_pair's_order": {"agree": 3, "disagree": 0}, "mean_difference": -0.867, "mean_absolute_difference_as_percent_of_the_mean_size": 2.8, "mean_absolute_difference_in_changes_between_members_as_percent_of_their_mean_size": 4.2}}}]}